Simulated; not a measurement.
{"formula": "C12H8O2", "space_group": "P2_1/c", "property": "band gap", "method": {"name": "HSE06, without phonons or spin–orbit coupling, but for the values that name the coupling", "program": "dft", "known_error": ""}, "notes": ["HSE06's band edges were sought on its k-mesh, at points where the ground state's bands lie at or near their edges, and where its own levels pointed to a narrower gap. So a place that symmetry doesn't fix is usually taken from those bands, and is only rough.", "Coordinates of k are in the reciprocal axes of the conventional cell."], "values": {"band_gap_eV": 1.55, "gap_type": "indirect", "valence_top_at": "near k = (0.25, 0, −0.33)", "conduction_bottom_at": "Γ", "least_direct_gap_eV": 1.71, "least_direct_gap_at": "Γ", "band_gap_with_spin_orbit_eV": 1.55}, "structure": {"cell": {"a": 3.66, "b": 11.792, "c": 9.41, "beta": 89.71}, "sites": [["C", "4e", 0.0752, 0.1227, 0.1958], ["C", "4e", 0.1757, 0.1903, 0.3189], ["C", "4e", 0.1759, 0.0031, 0.1997], ["C", "4e", 0.3321, 0.5429, 0.8162], ["C", "4e", 0.3424, 0.1439, 0.4326], ["C", "4e", 0.4209, 0.0243, 0.4395], ["H", "4e", 0.1089, 0.2202, 0.8173], ["H", "4e", 0.1166, 0.5477, 0.6064], ["H", "4e", 0.3888, 0.6329, 0.8171], ["H", "4e", 0.4155, 0.1988, 0.5198], ["O", "4e", 0.0925, 0.6643, 0.4059]], "relaxed_in": "r²SCAN+rVV10", "starting_structure": "a measured one from the Crystallography Open Database"}, "ground_state": {"method": "r²SCAN+rVV10", "program": "dft", "energy_above_hull_meV_per_atom": 276, "band_gap_eV": 0.98, "magnetic_order": "none"}, "notes_on_the_results": {"notes": ["Spin–orbit coupling doesn't change the gap in r²SCAN on this structure, and so is taken not to change HSE06's.", "The remaining notes are on the crystal's structure and ground state.", "Another structure of this formula, one from the Materials Project in space group Pbcn, whose strongest bonds, judged by their lengths, form chains, lies 27 meV per atom below the crystal."]}, "run_times": {"this_property": ["HSE06 single point with band energies (44 atoms, 48 k-points, bands at 7 k-points): 42 s on 32 vCPUs (Intel Xeon).", "r²SCAN single point (44 atoms, 24 k-points): 23 s on 4 vCPUs (Intel Xeon).", "r²SCAN single point (44 atoms, 96 k-points): 7 s on 16 vCPUs (AMD EPYC).", "r²SCAN single point with band energies, 3 runs (44 atoms, 56 k-points): from 11 s (bands at 40 k-points) to 15 s (bands at 114 k-points) on 16 vCPUs (AMD EPYC), summing to 37 s.", "r²SCAN+SOC single point with band energies (44 atoms, 40 k-points, with a search for the band edges over many further k-points): 22 s on 16 vCPUs (AMD EPYC).", "Together these used 42 vCPU-minutes.", "Of these, the runs added for a study of the band edges with spin–orbit coupling (methods run: r²SCAN, r²SCAN+SOC) used 19 vCPU-minutes.", "A calculation may also rest on runs that weren't added for it."]}}